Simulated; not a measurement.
{"formula": "Na2LaInI6", "space_group": "R3", "property": "Bader charges", "method": {"name": "r²SCAN+rVV10, with Bader's analysis of the density", "program": "our DFT code", "known_error": "In our tests on over 100 crystals, our DFT code's and VASP's mean charges of an element differed by 0.01 e in the median, and by about 0.3 e at most, in perchlorates, where our DFT code's match a calculation with all the electrons."}, "notes": ["A Bader charge is not an oxidation state: in a salt it's usually smaller, and in an alloy it also counts how the atoms share the space.", "Our own script averages the atoms' charges, and gives any maximum of the density on a bond between two like atoms of a non-metal or metalloid to those atoms.", "The values leave out spin–orbit coupling.", "The remaining notes are on the crystal's structure and ground state.", "The gap of a halide in r²SCAN+rVV10 is typically 25 to 35% too narrow, by our tests.", "With spin–orbit coupling a gap in r²SCAN+rVV10 is usually too narrow, so it needn't be nearer the real one than the gap without."], "structure": {"cell": {"a": 8.058, "c": 22.131}, "sites": [["Na", "3a", 0, 0, 0], ["Na", "3a", 0, 0, 0.4893], ["La", "3a", 0, 0, 0.6768], ["In", "3a", 0, 0, 0.1887], ["I", "9b", 0.0078, 0.3413, 0.7504], ["I", "9b", 0.0096, 0.6258, 0.252]], "relaxed_in": "r²SCAN+rVV10", "starting_structure": "a calculated one from the Alexandria database"}, "values": {"mean_charges_e": {"Na": 0.87, "La": 1.89, "In": 0.67, "I": -0.72}, "mean_basin_volumes_Å3": {"Na": 10.2, "La": 23.4, "In": 32.2, "I": 55.3}}, "ground_state": {"method": "r²SCAN+rVV10", "program": "our DFT code", "energy_above_hull_meV_per_atom": 58, "magnetic_order": "none"}, "run_times": {"this_property": ["Our DFT code, r²SCAN+rVV10 single point with Bader charges (10 atoms, 100 k-points): 57 s on 4 vCPUs (Intel Xeon)."]}}